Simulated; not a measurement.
{"formula": "PrZnSbO", "space_group": "P4/nmm", "property": "electric field gradients and quadrupole couplings", "method": {"name": "r²SCAN", "program": "our DFT code", "known_error": "In our tests on 74 crystals, 83 quadrupole couplings of various elements lay typically 10% from the measured ones, and within 25% four times in five, though small ones can be far off."}, "notes": ["The gradients are for atoms at rest. Vzz is the tensor's principal value of largest size. A coupling is the size of eQVzz/h, for the isotope's tabulated quadrupole moment Q (Stone, IAEA, INDC(NDS)-0833, 2021).", "Spin–orbit coupling is left out, which can move the gradients at and beside Sb. In our tests it moved some heavy elements' by next to nothing, and Bi's in Bi₂Se₃ by over half.", "Any hyperfine field from the 4f moments of Pr is left out.", "The remaining notes are on the crystal's structure and ground state.", "Pr is calculated as trivalent, with its 4f electrons held in the core, so their moment and levels are left out. Its PAW file is pslibrary's, regenerated with an added f projector that was set by agreement with VASP.", "Pr's filled 4f level can really lie above the anions' bands, and narrow the gap greatly.", "The ground state's band edges weren't searched for again with spin–orbit coupling, so its gap with that may be too wide. The ground state's two gaps alone don't show whether spin–orbit coupling has inverted the bands.", "With spin–orbit coupling a gap in r²SCAN is usually too narrow, unless the bands are inverted, so it needn't be nearer the real one than the gap without.", "The ground state's values with spin–orbit coupling are our DFT code's without it, plus the changes that VASP finds in r²SCAN, since our DFT code can't add it with our PAW files that hold 4f electrons in the core."], "caution": "The crystal's structure or ground state is in some doubt; see the notes after the results.", "values": {"sites": {"Pr": {"Vzz_1e21_V_per_m2": null}, "Zn": {"Vzz_1e21_V_per_m2": -1.08, "asymmetry": 0.0, "isotope": "67Zn", "quadrupole_coupling_size_MHz": 3.18, "highest_NQR_line_MHz": 0.954}, "Sb": {"Vzz_1e21_V_per_m2": 3.23, "asymmetry": 0.0, "Vzz_axis": "along c", "isotope": "121Sb", "quadrupole_coupling_size_MHz": 42.5, "highest_NQR_line_MHz": 12.7}, "O": {"Vzz_1e21_V_per_m2": 0.115, "asymmetry": 0.0, "isotope": "17O", "quadrupole_coupling_size_MHz": 0.071, "highest_NQR_line_MHz": 0.021}}}, "structure": {"origin_choice": 2, "cell": {"a": 4.198, "c": 9.61}, "sites": [["Pr", "2c", 0.25, 0.25, 0.3811], ["Zn", "2a", 0.75, 0.25, 0], ["Sb", "2c", 0.25, 0.25, 0.821], ["O", "2b", 0.75, 0.25, 0.5]], "relaxed_in": "r²SCAN", "starting_structure": "a calculated one from the Materials Project"}, "ground_state": {"method": "r²SCAN", "program": "our DFT code", "energy_above_hull_meV_per_atom": 0, "magnetic_order_without_4f_moments": "none"}, "notes_on_the_results": {"notes": ["In 10²¹ V/m², Vzz comes out as +12.7 (asymmetry 0.00) at Pr. That isn't given as a value, since the 4f electrons are frozen as a round shell, which leaves out their own gradient.", "By Löwdin's projections, Sb's p orbital along the axis of Vzz holds 1.47 electrons, and the two across it 1.49 each on average. These counts move charge from anions to cations, so they compare only between sites with like neighbours, and to about 0.03 electron. In our tests an imbalance of under 0.2 electron followed the gradient poorly.", "The remaining notes are on the crystal's structure and ground state.", "Without spin–orbit coupling, a narrow gap in r²SCAN of a compound of Sb, Te, Hg or Tl can be too wide as well as too narrow."]}, "run_times": {"this_property": ["Our DFT code, r²SCAN single point with electric field gradients (8 atoms, 256 k-points): 9 s on 4 vCPUs (AMD EPYC).", "Our DFT code, r²SCAN single point (8 atoms, 256 k-points): 9 s on 4 vCPUs (AMD EPYC).", "Together these used 72 vCPU-seconds."]}}